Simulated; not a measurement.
{"material": "amorphous Co₅₅B₂₂Fe₁₈Sc₅", "nominal_atomic_percent": {"B": 22.0, "Co": 55.0, "Fe": 18.0, "Sc": 5.0}, "how_its_cells_were_made": "The learned potential PET-OMat-S 1.0 cooled 4 melts of about 100 atoms (starting temperature 2600 to 2800 K) at 71 to 77 K/ps, with its pressure corrected to DFT's, to 45% of their starting temperature, and then to 300 K in a few ps. VASP, in r²SCAN at one k-point, with collinear spin from a ferromagnetic start, then relaxed each glass's atoms and volume at 0 K. So fast a quench leaves more disorder than a real glass has, and the composition may really crystallise or unmix.", "cell": "Number 2 of 4. One cell's values scatter about the glass's.", "atoms_in_the_cell": {"B": 22, "Co": 55, "Fe": 18, "Sc": 5}, "structure": {"method": "A learned potential's quench, relaxed in r²SCAN by VASP.", "cubic_cell_side_angstrom": 10.1, "positions_angstrom": {"B": [[9.56, 3.09, 0.51], [6.83, 1.34, 0.98], [0.43, 3.1, 4.36], [3.81, 4.31, 5.8], [0.57, 6.84, 2.85], [7.31, 7.33, 2.31], [1.7, 3.01, 7.29], [8.87, 4.34, 7.76], [4.45, 2.19, 4.57], [2.15, 0.36, 3.37], [9.75, 4.71, 4.45], [4.83, 8.49, 7.8], [2.81, 5.03, 0.0], [9.81, 7.46, 9.15], [5.28, 2.04, 7.54], [7.87, 7.93, 9.38], [1.98, 7.92, 5.64], [4.28, 2.33, 2.75], [7.39, 2.29, 5.32], [6.26, 5.45, 8.69], [4.99, 5.47, 1.92], [2.14, 7.44, 2.23]], "Co": [[9.43, 0.72, 7.91], [7.02, 5.14, 1.89], [10.06, 0.23, 4.04], [3.66, 6.69, 0.98], [7.09, 7.05, 5.51], [5.19, 5.71, 5.75], [1.51, 8.5, 3.82], [8.67, 6.35, 3.53], [5.24, 8.11, 2.21], [3.14, 9.08, 1.97], [0.63, 4.97, 7.28], [7.09, 4.85, 6.95], [2.52, 2.36, 3.95], [4.24, 0.42, 3.55], [1.43, 3.47, 0.66], [7.94, 2.88, 1.84], [4.9, 4.74, 10.06], [2.72, 9.79, 9.88], [6.14, 2.53, 9.45], [3.48, 2.41, 6.47], [0.52, 7.25, 7.12], [2.81, 8.45, 7.45], [1.47, 5.79, 1.34], [5.59, 3.1, 1.47], [8.42, 0.61, 5.9], [0.85, 10.01, 1.78], [1.86, 4.1, 5.56], [8.44, 6.19, 8.47], [6.3, 2.05, 3.53], [5.71, 3.3, 5.74], [4.68, 8.56, 9.86], [0.81, 1.25, 10.03], [6.66, 9.16, 6.37], [8.78, 2.13, 3.92], [9.16, 9.36, 10.05], [2.66, 0.22, 5.4], [4.98, 4.08, 7.77], [4.32, 6.51, 8.43], [0.66, 9.47, 6.22], [1.94, 6.72, 9.02], [5.06, 0.47, 1.26], [2.78, 1.44, 1.68], [6.0, 6.44, 3.57], [9.26, 8.49, 2.54], [3.36, 4.07, 1.86], [8.62, 0.63, 1.92], [9.15, 8.27, 5.05], [2.76, 4.44, 8.22], [8.95, 5.88, 6.0], [4.21, 0.23, 7.53], [9.14, 3.39, 5.96], [5.65, 0.98, 5.75], [0.84, 6.35, 4.86], [8.42, 1.66, 9.83], [1.31, 4.43, 3.21]], "Fe": [[0.98, 8.0, 0.7], [0.88, 9.11, 8.62], [6.33, 6.73, 0.25], [7.48, 2.51, 7.53], [9.44, 4.64, 1.99], [0.0, 2.88, 8.5], [7.47, 4.4, 4.39], [0.15, 5.1, 9.59], [7.11, 9.03, 1.07], [7.82, 4.22, 9.76], [6.46, 7.29, 7.79], [0.8, 1.77, 5.87], [5.08, 4.17, 3.64], [8.7, 8.55, 7.47], [1.9, 0.94, 7.79], [8.86, 6.8, 0.91], [2.81, 6.18, 6.56], [0.52, 2.2, 2.39]], "Sc": [[6.59, 0.06, 8.74], [3.22, 6.06, 3.77], [3.58, 2.28, 9.47], [4.49, 8.38, 5.27], [7.05, 9.56, 3.76]]}}, "density": {"method": "The volume that VASP's r²SCAN gave after the learned potential's quench.", "known_error": "Against 31 measured amorphous metals it was 3% high on average, and its root-mean-square error in a change was 9%.", "g_per_cm3": 7.59}}